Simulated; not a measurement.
{"formula": "SrGe3Se4", "space_group": "Pm", "property": "orbital make-up of the electronic states", "method": {"name": "r²SCAN+rVV10, with Löwdin's projections of the states", "program": "our DFT code", "known_error": "In our tests on 61 crystals, our DFT code and VASP agreed within 0.05 eV on a centre and 1 point on a share nine times in ten, but another choice of orbitals often changes a share by 10 to 60% of itself, and typically moves a centre by 0.1 eV, or by 0.3 for an early metal's d and 0.7 for a metal's p."}, "notes": ["Our DFT code projects the states on free atoms' orbitals, made orthogonal by Löwdin's method, and our own script averages over energy, so counts and shares are approximate.", "A shell's centre is the mean energy of the middle 80% of its filled states, over all its element's atoms, and its marks are the means around their 10% and 90% points. Its count includes its share of the bonds, so a formally empty shell has one too.", "Energies are from the valence-band top, and states are counted down to −17 eV. A shell may have gaps between its marks, so its centre is a mean and needn't be a level. Weight in a distant band can pull a mark far out, and the centre too.", "The shares of the highest filled and the lowest empty state are means over any states that are degenerate with them. Those within 0.3 eV can differ, since a flatter band nearby can outweigh that state.", "The rest of the states lies in shells that aren't named, such as most elements' outer s, or in no orbital, as between the atoms. Most metals' empty p shells aren't projected on, so their neighbours' counts and shares take in part of that weight.", "The empty d shell of Sr is projected on for the shares, and not for the counts.", "The d shell of Sr is wide enough to take in part of the neighbours' states, so its weight in the filled states can be too high.", "These states are calculated without spin–orbit coupling, which would split Se 4p."], "caution": "The crystal's structure or ground state is in some doubt; see the notes after the results.", "structure": {"cell": {"a": 4.351, "b": 3.996, "c": 11.337, "beta": 89.88}, "sites": [["Sr", "1a", 0, 0, 0], ["Ge", "1a", 0.22, 0, 0.4945], ["Ge", "1b", 0.5485, 0.5, 0.2872], ["Ge", "1b", 0.8113, 0.5, 0.7707], ["Se", "1a", 0.4437, 0, 0.7726], ["Se", "1a", 0.9353, 0, 0.2883], ["Se", "1b", 0.4992, 0.5, 0.07], ["Se", "1b", 0.8715, 0.5, 0.5558]], "relaxed_in": "r²SCAN+rVV10", "starting_structure": "a calculated one from the Open Quantum Materials Database"}, "values": {"filled_shells": {"Ge 4s": {"electrons_per_atom": 1.8, "centre_eV": -7.15, "lower_mark_eV": -11.4, "upper_mark_eV": -1.3}, "Ge 4p": {"electrons_per_atom": 2.1, "centre_eV": null, "lower_mark_eV": null, "upper_mark_eV": -1.2}, "Se 4p": {"electrons_per_atom": 4.6, "centre_eV": -2.8, "lower_mark_eV": -6.2, "upper_mark_eV": -1.0}}, "shares_within_0.3_eV_of_the_valence_band_top_percent": {"Se 4p": 61, "Ge 4s": 19, "Ge 4p": 14, "Sr 4d": 2, "the rest": 4}, "shares_within_0.3_eV_of_the_conduction_band_bottom_percent": {"Ge 4p": 63, "Se 4p": 16, "Ge 4s": 8, "Sr 4d": 1, "the rest": 12}, "shares_of_the_highest_filled_state_percent": {"Se 4p": 59, "Ge 4s": 25, "Ge 4p": 10, "Sr 4d": 2, "the rest": 3}, "shares_of_the_lowest_empty_state_percent": {"Ge 4p": 69, "Se 4p": 13, "Ge 4s": 5, "Sr 4d": 1, "the rest": 12}}, "ground_state": {"method": "r²SCAN+rVV10", "program": "our DFT code", "energy_above_hull_meV_per_atom": 76, "magnetic_order": "none"}, "notes_on_the_results": {"notes": ["Part of Ge 4p lies far down, among the s bands, which pull its lower mark down to −11.9 eV, and can pull its centre too, which comes out at −3.94 eV, so neither is given as a value.", "The remaining notes are on the crystal's structure and ground state.", "At its size, the gap in r²SCAN+rVV10 is typically 20 to 40% too narrow, by our tests, and can be under half the real one."]}, "run_times": {"this_property": ["Our DFT code, r²SCAN+rVV10 single point with density of states, 2 runs (8 atoms, 168 k-points, 910-point k-mesh for the density of states): 50 to 72 s each on 16 vCPUs (AMD EPYC).", "Of these, the runs added for the analysis of the shells (methods run: r²SCAN+rVV10) used 19 vCPU-minutes.", "Of these, the runs added for the analysis of the band edges (methods run: r²SCAN+rVV10) used 13 vCPU-minutes.", "A calculation may also rest on runs that weren't added for it."]}}